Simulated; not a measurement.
{"film": "amorphous In₂O₃ (in cells of 150 atoms)", "defect": "one added H", "series": "Added H atoms in amorphous In₂O₃ (in cells of 150 atoms), from site to site", "method": "Plane-wave PAW DFT in our DFT code, at the one k-point (¼, ¼, ¼) and at the film's own fixed lattice. r²SCAN found the structures, with the middle of a smooth cutoff at 330 eV in the searches and then at 540 eV. HSE06, DD-PBE0 and HISS are single points at those structures, at 510 eV. DD-PBE0 has 1/ε∞ = 0.238 of exact exchange, by the film's calculated ε∞, and HISS is a double range-separated hybrid. An even number of electrons was relaxed without spin, and then tested for a lower magnetic state in r²SCAN, but in the hybrids only at saddles with a narrow gap. \"HSE06, relaxed\" is no single point, but has each structure converged again in HSE06. At each charge DFT relaxed starting structures about the site, and for a full shell that stayed there a learned potential proposed more. The lowest form at the site was taken, which needn't be the lowest in the cell. Where hops were searched, it then settled, step by step, into any lower minimum that it reaches with its electrons kept, either over less than 0.2 eV or, if that minimum is no hop away, by a way no higher than its lowest hop. Values are for the settled form unless they say otherwise. H was searched throughout one sphere, of radius 3.5 Å about an O, so its forms lie at different places. At +1 it's a hydroxyl. At −1 it was searched as H⁻ on metal, and separately as a hydroxyl beside two electrons that metals trap within 4.2 Å of the H, and a level takes the lower of those in each method unless it says otherwise. That second search mostly began by drawing two metals together as the O between them made way, or by making room for a lone pair on any Sn, Sb or Ge. It had no learned potential, hops or settling, so how fast its form arises is unknown, and charge 0 wasn't started from it. A hop moves an O or H by over 1.5 Å to another site, or changes what an H is bonded to. It keeps any trapped electrons at every minimum and saddle on its way, and in r²SCAN has a barrier back of at least 0.15 eV. Its barrier is r²SCAN's highest saddle over the start, with no zero-point energy or correction for images. Where it has several, those within 0.1 eV of that one were tested too, and some lower ones, as where its prefactor is large. Its rate adds the waiting time over any of them that lengthens the wait by a quarter or more in some method. An untested one may still be the slowest. A rate is along that one way, and counts no time in any minimum but the start. A hop's end may fall further. A single hop may be undone, so these aren't the activation energies of diffusion. Climbing-image nudged elastic bands (NEBs) ran towards the likeliest neighbouring minima. A saddle was sought at each hump, and any that converged was relaxed down both sides, until saddles, or NEBs with no hump, joined the two ends, or a few rounds had run. The lowest hops found are given, with each sort of end in turn. Rates are from harmonic transition-state theory with quantum modes and no thermal expansion, times Skodje and Truhlar's tunnelling factor for a parabolic barrier. A prefactor is one saddle's rate divided by exp(−barrier/kT), so it includes the zero-point energy, which the barrier leaves out. Every method's rate has r²SCAN's prefactor, in which any other mode within 15 cm⁻¹ of zero counts as 15. The modes are the whole cell's, at the lower cutoff. Structures and charges are r²SCAN's. A metal counts as bonded to O and to H within 2.65 and 2.45 Å for In. A bond to O is broken or made if it passes that by 0.15 Å on both sides. Coordinates are in Å from the O, the vacant site, the H or the middle of two H.", "film's_making": "The film is modelled by 6 cubic and periodic cells of 150 atoms, with no surface and no hydrogen of their own. They're fully oxidised (In at +3), so no cation dopes them, and they have no carriers. A learned potential cooled each from a melt, at 30 K/ps from 1,900 to 700 K, at no pressure. 6 more of this film's cells were dropped for beginning to crystallise. r²SCAN relaxed the cells to zero pressure, though a cube keeps a shear stress, mostly of 1 to 2 GPa, and aged them: it put a vacancy (neutral, and +2) or a proton at each O, or a hydride beside each metal atom, relaxed, undid that and relaxed again, and kept forms that were over 0.04 eV lower with no O–O or metal–metal bond. A wider search can still find lower ones. A sputtered or ALD film isn't made so, and its structure may differ.", "known_errors": "A random sample of defects was repeated, across some tens of amorphous oxides of In or Sn with various other cations. At the same structures, 55 r²SCAN barriers differed in VASP by 0.04 eV (root mean square; 5% of their mean). Against the RPA at the same structures, 227 barriers differed by 14% of their mean in r²SCAN, 8% in HSE06, 7% in DD-PBE0 and 18% in HISS (root mean squares). On average r²SCAN's were 7% lower, and HISS's 7% higher. The following tests are of the same methods in amorphous In–Ga–Zn oxides, and not in this film. At 34 sites r²SCAN's search was repeated with twice the effort and another seed. Of their 50 lowest barriers, 37 stayed within 0.05 eV. The rest moved by a median of 24%, and three several-fold, mostly as the defect began in another form. At the full cutoff and with opposite finite differences, 12 hops' r²SCAN prefactors moved by 0.08 of a decade (root mean square; 20%), but the harmonic approximation itself wasn't tested. Converged again in cells eight times as large, in r²SCAN at the lower cutoff, 61 barriers moved by 0.10 eV (root mean square; 12% of their mean), and most where the defect rearranges the film widely. Nine more had saddles whose filled level lay over r²SCAN's conduction edge or within 0.3 eV of it, and at least four of those ionised. Even with their electrons kept at the defect, the nine fell by 25% on average (17% in HSE06 at those structures), and two by over 75%. ", "lab_check": "Nothing that this method gives for defects in this film has been checked against measurements. Against six measured amorphous oxides with Sn or Mg, HSE06's gaps were on average 31% too narrow, and HISS's and DD-PBE0's 12 and 15% off (root mean squares). What follows is of the same method in oxides of In, Ga and Zn alone. We found no measurement of single hops in a film, or of H⁻'s, so only H⁺'s long-range diffusion was tested. For H⁺ in crystalline In₂O₃, HSE06's diffusivity at 450 °C was 6 times the measured one, within our bar of 30 times, but its activation energy was 44% (0.21 eV) too high, which misses our bar of 25%. In amorphous InGaZnO₄, HSE06's diffusivity (a geometric mean of eight cells) was off from four measured ones by a factor of 12 (from the logarithms' root mean square), within the bar of 30, being about 12 times too low at 100 °C and 19 times too high at 400. Its activation energy was 54% (0.44 eV) over the slope through those four, which misses the bar of 25%, and the other methods' were 46 to 68% over. The search was widened after the first comparison, in which HSE06 had a factor of 14 and 61%. The four are from one study, by way of a later paper's figure, of films rich in H whose ratio we took to be 1:1:1, and don't lie on one line: deuterium's slope up to 200 °C is 0.89 eV, and H's from 300 °C is 1.29. In crystalline ZnO, where we set no bar as measured slopes disagree, HSE06's diffusivity at 300 °C was about 85 times two measured ones, which traps may lower. Models of films' anneals and transistors' drift that were built on like calculations have missed their tests against measurements.", "cell": {"atoms": "In60 O90", "side_Å": 12.55, "film's_density_g/cm³": 7.01}, "site": "cell 3, site 116, an O that was chosen at random, apart from its cell's others", "charges": [{"charge": "+1", "start": {"hydrogen_is": "a hydroxyl", "hydrogen": [{"nearest_O_Å": 0.978, "next_O_Å": 2.03, "between_those_O_Å": 2.95, "nearest_O's_metals": "In at 2.18 Å (5 O), In at 2.31 Å (6 O), In at 2.35 Å (7 O)", "Bader_charge_e": 0.59}]}, "search": "14 relaxations at neighbouring places, 38 NEBs and 36 saddles", "hops": [{"hop": "the proton moves to another O", "saddles_on_the_way": 2, "H_moves_Å": [3.7], "film's_change": {"furthest_move": "O by 1.06 Å", "move_over_0.5_Å": "4 O and 2 In", "bonds_broken": "4 In–O", "bonds_made": "1 In–O"}, "saddle": {"its_unstable_mode_moves_most": "H", "hydrogen": [{"nearest_O_Å": 1.197, "next_O_Å": 1.25, "between_those_O_Å": 2.44, "nearest_O's_metals": "In at 2.14 Å (6 O), In at 2.25 Å (5 O), In at 2.28 Å (6 O)", "Bader_charge_e": 0.6}], "atoms_within_3.5_Å_of_the_moving_H_xyz": "H 0.00 0.00 0.00; O -0.84 0.72 -0.46; O 0.97 -0.60 0.51; In 2.20 0.90 -0.32; In -1.60 0.91 1.68; O -1.48 -2.15 -0.57; In 0.67 -2.57 -0.26; In -1.84 -0.37 -2.01; O -1.41 -1.04 2.30; In -0.39 2.85 -1.02; O 0.04 1.41 2.91; O 2.36 0.36 -2.26; In 1.73 0.20 2.85; O 1.61 2.94 -0.55; O -0.26 -1.60 -2.99; O -1.30 3.06 0.88", "imaginary_wavenumber_cm⁻¹": 824}, "end": {"hydrogen_is": "a hydroxyl", "hydrogen": [{"nearest_O_Å": 1.013, "next_O_Å": 1.67, "between_those_O_Å": 2.67, "nearest_O's_metals": "In at 2.18 Å (6 O), In at 2.27 Å (5 O), In at 2.30 Å (5 O)", "Bader_charge_e": 0.61}]}, "end_over_the_start_eV": {"r²SCAN": 0.55, "HSE06": 0.48, "DD-PBE0": 0.49, "HISS": 0.47, "HSE06, relaxed": 0.48}, "barrier_eV": {"r²SCAN": 0.92, "HSE06": 0.82, "DD-PBE0": 0.83, "HISS": 0.8, "HSE06, relaxed": 0.81}, "barrier's_range_across_methods": {"eV": 0.12, "percent_of_their_mean": 14}, "zero-point_change_eV": -0.09, "rates": {"100 °C": {"prefactor_THz": 31.0, "log10_of_the_rate_per_second": {"r²SCAN": 1.1, "HSE06": 2.5, "DD-PBE0": 2.3, "HISS": 2.7, "HSE06, relaxed": 2.6}, "range_in_decades": 1.6, "H's_rate_over_D's": 4.6}, "250 °C": {"prefactor_THz": 10.0, "log10_of_the_rate_per_second": {"r²SCAN": 4.2, "HSE06": 5.1, "DD-PBE0": 5.0, "HISS": 5.3, "HSE06, relaxed": 5.2}, "range_in_decades": 1.2, "H's_rate_over_D's": 2.9}, "400 °C": {"prefactor_THz": 5.9, "log10_of_the_rate_per_second": {"r²SCAN": 5.9, "HSE06": 6.6, "DD-PBE0": 6.6, "HISS": 6.8, "HSE06, relaxed": 6.7}, "range_in_decades": 0.9, "H's_rate_over_D's": 2.3}}}, {"hop": "the proton moves to another O", "saddles_on_the_way": 1, "H_moves_Å": [2.1], "film's_change": {"furthest_move": "O by 1.07 Å", "move_over_0.5_Å": "4 O and 1 In", "bonds_broken": "4 In–O", "bonds_made": "1 In–O"}, "saddle": {"its_unstable_mode_moves_most": "H", "hydrogen": [{"nearest_O_Å": 1.173, "next_O_Å": 1.25, "between_those_O_Å": 2.37, "nearest_O's_metals": "In at 2.12 Å (5 O), In at 2.16 Å (6 O), In at 2.57 Å (6 O)", "Bader_charge_e": 0.61}], "atoms_within_3.5_Å_of_the_moving_H_xyz": "H 0.00 0.00 0.00; O -0.06 -0.60 -1.00; O -0.32 0.35 1.15; In -1.34 -1.68 0.36; In -0.34 2.37 0.61; In 1.94 -1.31 -0.93; O 0.58 2.22 -1.38; O 2.70 0.41 0.08; In -0.63 1.14 -2.79; In -0.15 0.05 3.26; O -3.11 -0.83 1.01; O -0.11 -3.34 0.54; O -1.12 -1.76 2.71", "imaginary_wavenumber_cm⁻¹": 760}, "end": {"hydrogen_is": "a hydroxyl", "hydrogen": [{"nearest_O_Å": 0.982, "next_O_Å": 1.89, "between_those_O_Å": 2.76, "nearest_O's_metals": "In at 2.14 Å (5 O), In at 2.19 Å (5 O), In at 2.63 Å (6 O), In at 2.64 Å (6 O)", "Bader_charge_e": 0.6}]}, "end_over_the_start_eV": {"r²SCAN": 0.74, "HSE06": 0.58, "DD-PBE0": 0.59, "HISS": 0.47, "HSE06, relaxed": 0.57}, "barrier_eV": {"r²SCAN": 0.95, "HSE06": 0.9, "DD-PBE0": 0.91, "HISS": 0.92, "HSE06, relaxed": 0.89}, "barrier's_range_across_methods": {"eV": 0.06, "percent_of_their_mean": 6}, "zero-point_change_eV": -0.11, "rates": {"100 °C": {"prefactor_THz": 280.0, "log10_of_the_rate_per_second": {"r²SCAN": 1.6, "HSE06": 2.3, "DD-PBE0": 2.2, "HISS": 2.1, "HSE06, relaxed": 2.4}, "range_in_decades": 0.8, "H's_rate_over_D's": 4.2}, "250 °C": {"prefactor_THz": 92.0, "log10_of_the_rate_per_second": {"r²SCAN": 4.8, "HSE06": 5.3, "DD-PBE0": 5.2, "HISS": 5.1, "HSE06, relaxed": 5.3}, "range_in_decades": 0.6, "H's_rate_over_D's": 2.8}, "400 °C": {"prefactor_THz": 52.0, "log10_of_the_rate_per_second": {"r²SCAN": 6.6, "HSE06": 7.0, "DD-PBE0": 6.9, "HISS": 6.9, "HSE06, relaxed": 7.0}, "range_in_decades": 0.4, "H's_rate_over_D's": 2.3}}}, {"hop": "the proton moves to another O", "saddles_on_the_way": 1, "H_moves_Å": [2.63], "film's_change": {"furthest_move": "O by 0.27 Å"}, "saddle": {"its_unstable_mode_moves_most": "H", "hydrogen": [{"nearest_O_Å": 1.21, "next_O_Å": 1.24, "between_those_O_Å": 2.4, "nearest_O's_metals": "In at 2.17 Å (5 O), In at 2.21 Å (5 O), In at 2.23 Å (6 O)", "Bader_charge_e": 0.59}], "atoms_within_3.5_Å_of_the_moving_H_xyz": "H 0.00 0.00 0.00; O -0.79 -0.85 -0.33; O 0.52 1.13 -0.01; In -1.02 0.96 -1.51; In 2.42 0.22 0.19; In -1.07 -1.38 1.81; O 1.68 -1.53 1.19; O 2.04 -0.91 -1.87; O -0.50 0.27 2.98; O -2.92 -0.04 1.50; In -1.63 -2.64 -1.32; O -1.80 2.80 0.54; O -0.02 0.93 -3.37", "imaginary_wavenumber_cm⁻¹": 1102}, "end": {"hydrogen_is": "a hydroxyl", "hydrogen": [{"nearest_O_Å": 0.974, "next_O_Å": 2.14, "between_those_O_Å": 3.08, "nearest_O's_metals": "In at 2.19 Å (5 O), In at 2.19 Å (6 O), In at 2.33 Å (6 O)", "Bader_charge_e": 0.56}]}, "end_over_the_start_eV": {"r²SCAN": 0.44, "HSE06": 0.38, "DD-PBE0": 0.39, "HISS": 0.33, "HSE06, relaxed": 0.37}, "barrier_eV": {"r²SCAN": 0.97, "HSE06": 0.91, "DD-PBE0": 0.92, "HISS": 0.91, "HSE06, relaxed": 0.9}, "barrier's_range_across_methods": {"eV": 0.06, "percent_of_their_mean": 7}, "zero-point_change_eV": -0.1, "rates": {"100 °C": {"prefactor_THz": 150.0, "log10_of_the_rate_per_second": {"r²SCAN": 1.1, "HSE06": 1.9, "DD-PBE0": 1.7, "HISS": 1.9, "HSE06, relaxed": 2.0}, "range_in_decades": 0.8, "H's_rate_over_D's": 5.9}, "250 °C": {"prefactor_THz": 37.0, "log10_of_the_rate_per_second": {"r²SCAN": 4.3, "HSE06": 4.8, "DD-PBE0": 4.7, "HISS": 4.8, "HSE06, relaxed": 4.9}, "range_in_decades": 0.6, "H's_rate_over_D's": 3.3}, "400 °C": {"prefactor_THz": 19.0, "log10_of_the_rate_per_second": {"r²SCAN": 6.0, "HSE06": 6.5, "DD-PBE0": 6.4, "HISS": 6.5, "HSE06, relaxed": 6.5}, "range_in_decades": 0.5, "H's_rate_over_D's": 2.5}}}]}, {"charge": "−1", "start": {"hydrogen_is": "H on metal", "hydrogen": [{"nearest_O_Å": 2.385, "its_metals": "In at 1.92 Å (5 O), In at 1.95 Å (5 O)", "Bader_charge_e": -0.46}]}, "search": "22 relaxations at neighbouring places, 12 NEBs and 16 saddles", "ionising": "It can give electrons to the conduction band, as it becomes a hydroxyl. In r²SCAN the lowest such way found has its top 0.85 eV over the start. That is only an upper bound, and has no rate, since the band lies well over its true edge at this k-point.", "hops": [{"hop": "H moves among the metals", "saddles_on_the_way": 3, "H_moves_Å": [3.63], "film's_change": {"furthest_move": "In by 0.80 Å", "move_over_0.5_Å": "2 In and 1 O", "bonds_broken": "5 In–O", "bonds_made": "2 In–O"}, "saddle": {"its_unstable_mode_moves_most": "H", "hydrogen": [{"nearest_O_Å": 2.336, "its_metals": "In at 2.19 Å (5 O), In at 2.23 Å (6 O)", "Bader_charge_e": -0.5}], "atoms_within_3.5_Å_of_the_moving_H_xyz": "H 0.00 0.00 0.00; In 0.77 -1.65 1.22; In 1.23 0.59 -1.76; O 1.92 -1.23 -0.52; O -0.55 1.69 -1.83; O -1.16 -1.31 1.97; O -0.50 2.18 1.45; In -1.83 2.00 -0.32; In 1.61 1.77 1.45; O 1.74 -0.11 2.28; O -2.83 0.51 0.84; In -2.53 -1.68 0.39; O 0.24 -0.93 -2.95; O 2.57 1.77 -0.50; In -1.62 0.71 2.66", "imaginary_wavenumber_cm⁻¹": 119}, "end": {"hydrogen_is": "H on metal", "hydrogen": [{"nearest_O_Å": 2.372, "its_metals": "In at 1.92 Å (5 O), In at 1.98 Å (6 O)", "Bader_charge_e": -0.44}]}, "end_over_the_start_eV": {"r²SCAN": 0.41, "HSE06": 0.28, "DD-PBE0": 0.3, "HISS": 0.16, "HSE06, relaxed": 0.28}, "barrier_eV": {"r²SCAN": 0.63, "HSE06": 0.49, "DD-PBE0": 0.51, "HISS": 0.36, "HSE06, relaxed": 0.49}, "barrier's_range_across_methods": {"eV": 0.27, "percent_of_their_mean": 55}, "zero-point_change_eV": -0.01, "other_saddles_that_slow_it": [{"over_r²SCAN's_highest_eV": {"r²SCAN": -0.21, "HSE06": -0.11, "DD-PBE0": -0.13, "HISS": -0.01}, "imaginary_wavenumber_cm⁻¹": 120, "zero-point_change_eV": -0.03, "prefactor_THz": {"100 °C": 12.0, "250 °C": 11.0, "400 °C": 10.0}}], "rates": {"100 °C": {"prefactor_THz": 9.6, "log10_of_the_rate_per_second": {"HSE06": 6.3, "DD-PBE0": 6.1, "HISS": 8.0, "HSE06, relaxed": 6.3}, "range_in_decades": 1.9, "H's_rate_over_D's": 1.6}, "250 °C": {"prefactor_THz": 8.5, "log10_of_the_rate_per_second": {"HSE06": 8.1, "DD-PBE0": 8.0, "HISS": 9.3, "HSE06, relaxed": 8.1}, "range_in_decades": 1.3, "H's_rate_over_D's": 1.4}, "400 °C": {"prefactor_THz": 8.0, "log10_of_the_rate_per_second": {"HSE06": 9.2, "DD-PBE0": 9.0, "HISS": 10.0, "HSE06, relaxed": 9.2}, "range_in_decades": 1.0, "H's_rate_over_D's": 1.3}}, "notes": ["At the saddle, in r²SCAN, the highest filled level lies over the conduction edge or within 0.3 eV of it, so in a larger cell the band may take its electrons.", "Its rates, and H's over D's (in r²SCAN), count the other saddle given too, while the barrier and the prefactor beside them are those of r²SCAN's highest alone. A height over it is from single points at both saddles, as the search left them, with spin tested only at a narrow gap. Relaxed HSE06 takes HSE06's."]}]}], "note_on_the_runs": "A run of rough relaxations has up to four, with the time of all and the steps of the longest.", "run_times": ["rough r²SCAN relaxations of a search, in our DFT code, 10 runs (151 atoms): 306 to 1,334 s each on 4 vCPUs (Intel Xeon).", "rough r²SCAN bands, with their saddles and descents, in our DFT code, 50 runs (151 atoms): 134 to 4,864 s each on 4 vCPUs (AMD EPYC, Intel Xeon).", "r²SCAN saddle search and single point, in our DFT code, 5 runs (151 atoms): 347 to 682 s each on 8 vCPUs (Intel Xeon).", "single points in HSE06, DD-PBE0, HISS, with the search for lower states, in our DFT code, 8 runs (151 atoms): 579 to 1,143 s each on 16 vCPUs (AMD EPYC, Intel Xeon).", "HSE06 saddle search and single point, in our DFT code, 4 runs (151 atoms): 497 to 1,888 s each on 16 vCPUs (AMD EPYC, Intel Xeon).", "r²SCAN relaxation and single point, in our DFT code, 4 runs (151 atoms): 184 to 572 s each on 8 vCPUs (AMD EPYC, Intel Xeon).", "HSE06 relaxation and single point, in our DFT code, 4 runs (151 atoms): 362 to 874 s each on 16 vCPUs (AMD EPYC, Intel Xeon).", "the whole cell's rough r²SCAN force constants, by finite differences, in our DFT code, 8 runs (151 atoms): 138 to 175 s each on one H100.", "single points in r²SCAN, HSE06, DD-PBE0, HISS, with the search for lower states, in our DFT code, 3 runs (151 atoms): 37 to 46 s each on one H100."]}